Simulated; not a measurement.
{"formula": "MnB", "space_group": "Pnma", "property": "electric field gradients and quadrupole couplings", "method": {"name": "r²SCAN", "program": "dft", "known_error": "In our tests on 74 crystals, none a known magnet or with a U, 83 quadrupole couplings lay typically 10% from the measured ones, but small ones can be far off, and in four salts with nearly degenerate d orbitals Fe's Mössbauer splittings were mostly 1.6 to 3 times too large."}, "notes": ["The gradients are for atoms at rest. Vzz is the tensor's principal value of largest size. A coupling is the size of eQVzz/h, for the isotope's tabulated quadrupole moment Q (Stone, IAEA, INDC(NDS)-0833, 2021).", "The gradients are those of the magnetic state, whose order, uneven filling of the orbitals or slight distortion can give a site a gradient or an asymmetry that the structure's symmetry forbids. Where it makes a site's atoms differ, the largest is given. An NQR line leaves out the hyperfine field of that order, which would split it.", "The remaining notes are on the crystal's structure and ground state.", "r²SCAN can give a metal moments that are too large, or that the real one lacks, and can choose the wrong order."], "caution": "Some of these results are doubtful; see the notes after them.", "values": {"sites": {"Mn": {"Vzz_1e21_V_per_m2": 0.98, "asymmetry": 0.29, "isotope": "55Mn", "quadrupole_coupling_size_MHz": 7.85, "highest_NQR_line_MHz": 2.32}, "B": {"Vzz_1e21_V_per_m2": -0.15, "asymmetry": 0.93, "Vzz_axis": "at 73° to its shortest bond (to B)", "isotope": "11B", "quadrupole_coupling_size_MHz": 0.149, "highest_NQR_line_MHz": 0.085}}}, "structure": {"cell": {"a": 5.485, "b": 2.956, "c": 4.106}, "sites": [["Mn", "4c", 0.1749, 0.25, 0.1223], ["B", "4c", 0.0339, 0.25, 0.6162]], "relaxed_in": "r²SCAN", "starting_structure": "a measured one from the Crystallography Open Database"}, "ground_state": {"method": "r²SCAN", "program": "dft", "energy_above_hull_meV_per_atom": 0, "magnetic_order": "ferromagnetic"}, "notes_on_the_results": {"notes": ["By Löwdin's projections, B's p orbital along the axis of Vzz holds 0.97 electrons, and the two across it 0.90 each on average. These counts move charge from anions to cations, so they compare only between sites with like neighbours, and to about 0.03 electron. So small an imbalance says little about the gradient.", "At Mn, a coarser mesh of k-points may change the gradient by up to a quarter, or by 0.04 × 10²¹ V/m² where it is small.", "Where the asymmetry is near 1, Vzz's sign and axis say little."]}, "run_times": {"this_property": ["r²SCAN single point with electric field gradients, 2 runs (8 atoms, spin-polarised): 18 s (2,640 k-points) and 48 s (5,852 k-points) on 16 vCPUs (Intel Xeon).", "r²SCAN single point (8 atoms, 1,296 k-points, spin-polarised): 18 s on 16 vCPUs (Intel Xeon).", "Together these used 22 vCPU-minutes."]}}